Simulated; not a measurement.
{"formula": "Y5Ni2Te2", "space_group": "Cmcm", "property": "Bader charges", "method": {"name": "r²SCAN+rVV10, with Bader's analysis of the density", "program": "our DFT code", "known_error": "In our tests on over 100 crystals, our DFT code's and VASP's mean charges of an element differed by 0.01 e in the median, and by about 0.3 e at most, in perchlorates, where our DFT code's match a calculation with all the electrons."}, "notes": ["Sites are numbered by element in the order of the structure's list, and are given only where an element's atoms differ by 0.05 e or more.", "A Bader charge is not an oxidation state: in a salt it's usually smaller, and in an alloy it also counts how the atoms share the space.", "Our own script averages the atoms' charges, and gives any maximum of the density on a bond between two like atoms of a non-metal or metalloid to those atoms.", "Electrons between the atoms, as in an electride, count as an atom's unless the density has a maximum there.", "The values leave out spin–orbit coupling."], "values": {"mean_charges_e": {"Y": 1.35, "Ni": -1.77, "Te": -1.61}, "charges_of_unlike_sites_e": {"Y1": 0.84, "Y2": 1.47, "Y3": 1.48, "Ni1": -1.81, "Ni2": -1.73}, "mean_basin_volumes_Å3": {"Y": 19.1, "Ni": 24.2, "Te": 39.2}}, "structure": {"cell": {"a": 3.982, "b": 14.984, "c": 14.894}, "sites": [["Y", "4c", 0, 0.1052, 0.25], ["Y", "8f", 0, 0.2412, 0.6279], ["Y", "8f", 0, 0.4602, 0.1234], ["Ni", "4c", 0, 0.3173, 0.25], ["Ni", "4c", 0, 0.9116, 0.25], ["Te", "8f", 0, 0.1157, 0.0402]], "relaxed_in": "r²SCAN+rVV10", "starting_structure": "a calculated one from the Materials Project"}, "ground_state": {"method": "r²SCAN+rVV10", "program": "our DFT code", "energy_above_hull_meV_per_atom": 0, "magnetic_order": "none"}, "run_times": {"this_property": ["Our DFT code, r²SCAN+rVV10 single point with Bader charges (18 atoms, 240 k-points): 45 s on 16 vCPUs (Intel Xeon)."]}}